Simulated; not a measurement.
{"formula": "CuRhVS4", "space_group": "Imma", "property": "magnetocrystalline anisotropy and orbital moments", "method": {"name": "r²SCAN with spin–orbit coupling, in the projected form, by second variation, summed by tetrahedra, without the spins' canting", "program": "dft", "known_error": "On 20 ferromagnetic metals in our tests, given their measured structures and orders, it had the measured easy direction for 16 and the anisotropy constant within a factor of two for 10, but another order can reverse its sign. r²SCAN has no unique form for spins that can tilt. On 60 random magnets with small cells, in the DFT code but with smearing, older PAW data and coarser k-meshes, the spin–orbit part in its multicollinear form, which we trust less, differed from the projected form's by a median of 21%, and had the other sign for 6."}, "notes": ["The anisotropy is for 0 K, and includes the dipolar energy. We haven't tested the orbital moments against measurements.", "An element's sites are numbered as they come in the structure.", "The remaining notes are on the crystal's structure and ground state.", "Without a U, r²SCAN can turn an insulating sulfide or selenide with moments into a metal, as r²SCAN did GaV₄S₈ in our tests, though most such metals had no gap in HSE06 either.", "r²SCAN can give a metal moments that are too large, or that the real one lacks, and can choose the wrong order."], "structure": {"cell": {"a": 6.714, "b": 7.118, "c": 9.875}, "sites": [["Cu", "4e", 0, 0.25, 0.631], ["Rh", "4a", 0, 0, 0], ["V", "4c", 0.25, 0.25, 0.25], ["S", "8h", 0, 0.0113, 0.2414], ["S", "8i", 0.2353, 0.25, 0.0076]], "relaxed_in": "r²SCAN", "starting_structure": "a calculated one from the Alexandria database"}, "values": {"anisotropy_constant_MJ_per_m3": 0.064, "anisotropy_energy_meV_per_magnetic_atom": 0.047, "easy_axis": "c", "hard_axis": "b", "direction_is_clear_of_the_k_point_error": true, "spin_magnetisation_T": 0.12, "orbital_moments_μB": {"spins along c": {"Cu": 0.011, "Rh": 0.008, "V": -0.026, "S2": 0.003}, "spins along a": {"Cu": 0.009, "Rh": 0.005, "V": -0.027, "S2": 0.003}}}, "ground_state": {"method": "r²SCAN", "program": "dft", "energy_above_hull_meV_per_atom": 11, "magnetic_order": "ferromagnetic"}, "notes_on_the_results": {"notes": ["Spin–orbit coupling is added to the collinear state by second variation. In r²SCAN the spin moments within atomic spheres are Cu −0.13, Rh 0.04, V 1.39, S1 −0.09, S2 −0.07 μB.", "The easiest direction is c. Spins along a cost 0.047 meV per magnetic atom more, and along b, the hardest, 0.170. The barrier between the first two is K = 0.064 MJ/m³, to within about 0.018 from the k-points and how they are summed.", "In meV per magnetic atom, the energy along a less that along c is made of +0.0297 from spin–orbit coupling in second variation with smearing, +0.0260 from removing the smearing and −0.0083 from the dipolar fields between the atoms (without a sample's shape). Half the change in each element's spin–orbit energy is Cu −0.0075, Rh +0.0007, V +0.0117, S +0.0147. That splits what two elements cause together equally between them, and would add up to the first part if second order were exact. Here the shares add up to +0.0197, which is far from it, so they are at best a rough guide to which element causes the anisotropy.", "Orbital moments are means over a site's atoms, projected on orthogonalised (Löwdin) atomic orbitals, in second variation, and positive where parallel to the atom's spin.", "The anisotropy field 2|K|/M would be 1.39 T and the hardness 2.45, but no field, magnetic hardness or energy product is given as a value where μ₀M is under 0.2 T.", "The dipolar part is summed over the spin density of the run without spin–orbit coupling. It leaves out each atom's field on itself, taking an atom to be all the points that lie nearest to it.", "In its projected form, r²SCAN sees the spin density only along the direction that is being tested, so a tilt of the spins away from that direction has no exchange field. Symmetry lets the spins cant when they lie along some of these directions. The projected form leaves out the energy of that canting, which can exceed the whole anisotropy, and reverse its sign.", "The finest k-mesh has 1,728 points. The directions' energies are summed on it by tetrahedra, which have no smearing but converge more slowly with the k-mesh. The density, the spin and orbital moments and the elements' shares have a Gaussian smearing of 0.1 eV. The PAW data and the cutoff, of 495 eV, are the defaults of the DFT code."]}, "run_times": {"this_property": ["r²SCAN single point (14 atoms, 6×6×6 k-mesh, spin-polarised): 76 s on 4 vCPUs (Intel Xeon).", "NumPy and SciPy, dipolar sum over the spin density: 17 s on 4 vCPUs (Intel Xeon).", "r²SCAN single point with force-theorem magnetic anisotropy, continued from the converged state (14 atoms, 6×6×6 k-mesh, 12×12×12 k-mesh for the non-self-consistent bands, spin-polarised): 9.5 min on 4 vCPUs (Intel Xeon).", "Together these used 44 vCPU-minutes."]}}